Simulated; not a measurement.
{"reaction": "[CrO₃Cl]⁻ + Cl⁻ + H⁺ ⇌ [CrO₂Cl₂(OH)]⁻", "what": "Exchange of hydroxide, oxide or water for Cl⁻, and a proton, to give Cr(VI) with 2 × chloride, at a net charge of −1", "ligand": {"name": "chloride", "as_a_neutral_molecule": "HCl", "SMILES_without_its_movable_protons,_and_with_its_donors_numbered": "[Cl-:1]"}, "about": "An equilibrium in water at 25 °C and infinite dilution, of the sort that decides what wet etches, cleans and polishes dissolve and keep in solution. A complex here has one central atom, and is given in its lowest form found, with whatever number of bound waters that has. Ions and ligands are crossed to fill series, so many of these species would really precipitate, polymerise or react further, or form too slowly to be seen, and none of that is considered.", "series": ["Exchange of hydroxide, oxide or water for Cl⁻, and a proton, to give M(VI) with 2 × chloride, at a net charge of −1", "Exchange of hydroxide, oxide or water for L, with a charge of −1, and a proton, to give Cr(VI) with 2 × L, at a net charge of −1", "Exchange of hydroxide, oxide or water for Cl⁻, and a proton, to give Cr(VI) with n × chloride, at a net charge of −1", "Exchange of hydroxide, oxide or water for Cl⁻, and a proton, to give Cr(VI) with 2 × chloride, at a net charge of q"], "method": {"solvent": "There are two models of the water, both inside a continuum. The fuller one gives each solute 12 explicit outer waters, beyond any that are bound to its centre. The other has no outer waters. The continuum has no hydrogen bonds, and hydrates small or highly charged ions too weakly, so without outer waters a reaction that neutralises charge is often too favourable by many powers of ten.", "structures": "The learned potential OrbMol-v2, with a cheap continuum and corrections from DFT, searched the number of bound waters, the donors, the protons' places, the shape and the conformation. The lowest forms were then relaxed in B3LYP-D4 by PySCF, in C-PCM water with SMD's radii, with def2-SVP on H to F, def2-TZVP on heavier atoms (less the main groups' f functions), and diffuse functions on N, chalcogens and halogens. They were ranked by their free energy in ωB97M-V, the main method, less 8 kJ/mol for each bound water, which is our estimate of its gain from outer waters. The lowest was given outer waters, as were any close second and any likely form with one or two more bound waters, which may last only among outer ones. The lowest of those was then taken, by that method and the potential's vibrations, or by DFT's own where those were in doubt. It's used in every method. The model with no outer waters uses the form from which that cluster was begun, which needn't be its own lowest. Except under its clusters, a species is described below as it is with no outer waters.", "outer_waters": "The learned potential searched about 250 arrangements of the outer waters on that form, and B3LYP-D4 relaxed the whole of the likeliest cluster in which the solute keeps its protons and ligands. Its vibrations are from one-sided differences of DFT's forces, less the potential's estimate of their anharmonic error. A solute X has the chemical potential of X(H₂O)₁₂, less that of (H₂O)₁₂ at a twelfth of the liquid's concentration. One minimum so stands for the liquid's many arrangements. Bound waters may come off as it relaxes, which leaves more than 12 outer ones, and those further ones are subtracted at water's own chemical potential. The solute's conformation isn't searched again among the waters, so it may keep an inner hydrogen bond that they would really open. A free ligand, or an ion with only water's ligands, usually has the mean of two or three independent searches. Any CCSD(T) value with outer waters is ωB97M-V's, plus what CCSD(T) changes in the reaction without them, in which each proton is for this counted as H₃O⁺ less H₂O. There is none if a species has another form among the waters.", "free_energies": "All methods share the terms for nuclear motion: a rigid rotor with B3LYP-D4's unscaled harmonic vibrations, from differences of its forces, with Grimme's free-rotor entropy for modes under about 100 cm⁻¹. Small imaginary wavenumbers, which waters' nearly free turns often give, count as real. The terms include the spin's multiplicity and the symmetry number, which for a complex and its clusters is that of its donors on the nearest ideal polyhedron, halved if it's chiral and its ligand isn't. A linear complex has the whole molecule's, if that is larger. Other forms, conformers and orbital degeneracy aren't counted. Solutes are at 1 mol/L, and water is the pure liquid.", "stand_ins": "So it searched again, with a closed-shell element standing in for the centre, for the forms and outer waters of [CrO₃Cl]⁻, and for the forms and outer waters of [CrO₂Cl₂(OH)]⁻. DFT relaxed both results with the real element, and the second was taken if it was clearly lower or a new form.", "energies": "Final energies are single points by PySCF, in the def2-TZVPD basis with density fitting, in SMD's continuum of water at 25 °C, with SMD18's radii for Br and I and at least 2 Å for each metal. Elements past Kr have def2's scalar-relativistic core potentials, and there is no other relativity, no spin–orbit coupling and no counterpoise correction. The second continuum is C-PCM, with 1.2 times the van der Waals radii (1.32 Å for H, and at least 2.4 Å for metals) and no surface tensions. The values in a vacuum are on the same structures. There most ions with two or more negative charges don't bind their last electrons, which only the basis holds in. CCSD(T) is a composite estimate of its basis limit in a vacuum, with ωB97M-V's solvation energy added: Hartree–Fock in quadruple zeta, MP2's correlation extrapolated from triple and quadruple zeta (both by PySCF), and Psi4's DLPNO-CCSD(T) less its local MP2 in triple zeta, with its normal cut-offs, but for a tight one on pairs and looser ones on triples. The bases are jun-cc-pV(n+d)Z for H, B to F and Al to Cl, cc-pwCVnZ for the d block, and aug-cc-pwCVnZ less its highest diffuse shell for the heavier p block, with core potentials from Cu on. The d block's outer cores and the heavier p block's d shells are correlated, and other cores are frozen. On 14 small reactions of ours, the local approximation was 0.014 eV (0.6% of their mean size) from canonical CCSD(T) on average, and at most 0.04 eV (3%), and bound every complex a little too weakly. ωB97M-V was repeated in def2-QZVPPD, as a check of the basis. Psi4 repeated ωB97M-V as a second code, with PCMSolver's IEF-PCM on the same spheres, in the median of five tilings. It began from PySCF's orbitals in a small basis, and took from PySCF SMD's surface tensions and any core potentials' integrals. The local approximation can err more for a metal's oxo ions than for other species. On seven such reactions it was within 0.04 eV of canonical CCSD(T) for four, and off by 1.0, 2.2 and 2.3 powers of ten for the rest, the last being for HMnO₄'s pKa with no outer waters, which it puts at −2.0 against the canonical −4.3 (about 50% off).", "water": "With outer waters, a water molecule's chemical potential is the step from (H₂O)₁₂ to (H₂O)₁₃, by the means of about 16 searches of each. Without them, it's that of one molecule in the continuum, at 55.34 mol/L.", "protons": "With outer waters, the proton's chemical potential is calculated, as the step from (H₂O)₁₂ to H⁺(H₂O)₁₂. Without them it isn't calculated: its hydration free energy is −1112.5 kJ/mol, which Tissandier and colleagues derived from measurements (as given by Kelly, Cramer and Truhlar, J. Phys. Chem. B 111, 408).", "properties": "Charges, spins and Wiberg's bond orders are of ωB97M-V's orbitals in SMD, in intrinsic atomic orbitals that are built on the free atoms' Hartree–Fock orbitals. The frontier levels are that calculation's too, where the lowest empty one is often a diffuse state, and the dipole is about the centre of mass.", "tests": "Of 464 species that were searched again with twice the starts, 13 came out over 14 kJ/mol lower with outer waters, which is 2.5 powers of ten in a constant, and 13 as much higher. The largest fall was 25 kJ/mol. Of 925 searches of outer waters on ions that had several, 1 ended over 25 kJ/mol above their middle one, or the lower of two. Such a stray is left out, but wouldn't be noticed in a complex with a ligand, which nearly always has only one. In 189 reactions with no outer waters, ωB97M-V/def2-QZVPPD was 2.9 kJ/mol from the main method on average (4.2% of their free energies' mean size). In 189 reactions with no outer waters, ωB97M-V by Psi4 was 0.9 kJ/mol from the main method on average (1.3% of their free energies' mean size).", "runs": "The runs below include those on rival forms, whose warnings needn't apply to the forms that are used."}, "doubts": ["Some of these results are doubtful; see the notes after them."], "results": [{"model": "with 12 outer waters", "equation": "[CrO₃Cl]⁻ + Cl⁻ + H⁺ ⇌ [CrO₂Cl₂(OH)]⁻", "known_error": "We found too few measured constants of this sort to check it. As a rough guide, this is the check of our binding constants. Against 553 binding constants that were measured, or follow from measured constants, ωB97M-V's values with 12 outer waters were 2.5 powers of ten off on average (50% of their mean size), with a mean error of +1.8.", "scatter": "Independent searches of one solute's outer waters scatter by about 6 kJ/mol, which here is a standard deviation of about 1.5 in the value.", "log₁₀ K of exchange": {"ωB97M-V": -11.7, "PBE0-D3(BJ)": -14.1, "r²SCAN-D4": -13.5}}, {"model": "with no outer waters", "equation": "[CrO₃Cl]⁻ + Cl⁻ + H⁺ ⇌ [CrO₂Cl₂(OH)]⁻", "known_error": "We found too few measured constants of this sort to check it. As a rough guide, this is the check of our binding constants. Against 553 binding constants that were measured, or follow from measured constants, ωB97M-V's values with no outer waters were 9.3 powers of ten off on average (185% of their mean size), with a mean error of +9.3.", "log₁₀ K of exchange": {"ωB97M-V": -10.2, "PBE0-D3(BJ)": -8.0, "r²SCAN-D4": -8.4, "LC-ωPBE-D3(BJ)": -7.9}, "in_another_continuum": {"ωB97M-V in C-PCM": -12.6}, "repeats": {"ωB97M-V": -10.16, "ωB97M-V/def2-QZVPPD": -9.39, "ωB97M-V by Psi4": -9.85}}], "free_energy's_parts_kJ_per_mol": {"ωB97M-V energy in a vacuum": -1414.0, "ωB97M-V SMD solvation": 290.6, "the protons' cited hydration": 1112.5, "B3LYP-D4 nuclear motion, with spin and symmetry": 68.9, "total with no outer waters": 58.0, "ωB97M-V change to the model with outer waters": 9.0, "total with 12 outer waters": 67.0}, "species": [{"species": "[CrO₃Cl]⁻", "spin": "singlet", "coordination_number": 4, "shape": "tetrahedral", "bonds_to_the_centre": [{"donor": "Cl", "B3LYP-D4_lengths_Å": [2.203], "ωB97M-V_bond_orders": [0.63]}, {"donor": "O", "B3LYP-D4_lengths_Å": [1.596, 1.596, 1.597], "ωB97M-V_bond_orders": [1.6, 1.6, 1.6]}], "ωB97M-V_charges_e": {"Cr": 1.31, "Cl": -0.47, "O, on average": -0.61}, "ωB97M-V_levels_eV": {"highest filled": -10.679, "lowest empty": -0.595}, "ωB97M-V_dipole_D": 1.75, "ωB97M-V_SMD_solvation_energy_kJ_per_mol": -223.1, "CCSD_T1_diagnostic": 0.0357, "B3LYP-D4_zero_point_energy_kJ_per_mol": 29.0, "symmetry_number": 3, "searched": {"relaxations by the learned potential": 264, "constitutions ranked by DFT": 6, "forms that DFT began to relax": 11}, "its_clusters_with_outer_waters": [{"hydrogen_bonds_given_to_the_outer_waters": 0, "hydrogen_bonds_taken_from_them": 5, "ωB97M-V_charge_on_them_e": -0.19, "B3LYP-D4_bonds_to_the_centre_Å": {"Cl": [2.19], "O": [1.589, 1.601, 1.602]}, "ωB97M-V_chemical_potential_less_that_with_no_outer_waters_kJ_per_mol": 31.4}]}, {"species": "Cl⁻", "spin": "singlet", "ωB97M-V_most_negative_donor's_charge_e": -1.0, "ωB97M-V_levels_eV": {"highest filled": -8.9, "lowest empty": 2.17}, "ωB97M-V_dipole_D": 0.0, "ωB97M-V_SMD_solvation_energy_kJ_per_mol": -269.7, "CCSD_T1_diagnostic": 0.0066, "B3LYP-D4_zero_point_energy_kJ_per_mol": 0.0, "symmetry_number": 1, "its_clusters_with_outer_waters": [{"hydrogen_bonds_given_to_the_outer_waters": 0, "hydrogen_bonds_taken_from_them": 4, "ωB97M-V_charge_on_them_e": -0.25, "ωB97M-V_chemical_potential_less_that_with_no_outer_waters_kJ_per_mol": -32.2}, {"hydrogen_bonds_given_to_the_outer_waters": 0, "hydrogen_bonds_taken_from_them": 4, "ωB97M-V_charge_on_them_e": -0.27, "ωB97M-V_chemical_potential_less_that_with_no_outer_waters_kJ_per_mol": -30.5}, {"hydrogen_bonds_given_to_the_outer_waters": 0, "hydrogen_bonds_taken_from_them": 4, "ωB97M-V_charge_on_them_e": -0.26, "ωB97M-V_chemical_potential_less_that_with_no_outer_waters_kJ_per_mol": -31.9}]}, {"species": "[CrO₂Cl₂(OH)]⁻", "spin": "singlet", "coordination_number": 5, "shape": "trigonal bipyramidal", "opposite_each_other": ["Cl and Cl"], "bonds_to_the_centre": [{"donor": "Cl", "B3LYP-D4_lengths_Å": [2.304, 2.403], "ωB97M-V_bond_orders": [0.56, 0.49]}, {"donor": "O", "B3LYP-D4_lengths_Å": [1.569, 1.569], "ωB97M-V_bond_orders": [1.85, 1.85]}, {"donor": "OH", "B3LYP-D4_lengths_Å": [1.83], "ωB97M-V_bond_orders": [0.68]}], "ωB97M-V_charges_e": {"Cr": 1.32, "Cl, on average": -0.52, "O, on average": -0.41, "OH": -0.46}, "most_positive_proton": {"on": "O", "ωB97M-V_charge_e": 0.39, "B3LYP-D4_bond_length_Å": 0.972}, "ωB97M-V_levels_eV": {"highest filled": -10.235, "lowest empty": -1.962}, "ωB97M-V_dipole_D": 0.83, "ωB97M-V_SMD_solvation_energy_kJ_per_mol": -202.2, "CCSD_T1_diagnostic": 0.0294, "B3LYP-D4_zero_point_energy_kJ_per_mol": 58.1, "symmetry_number": 2, "searched": {"relaxations by the learned potential": 264, "constitutions ranked by DFT": 9, "forms that DFT began to relax": 14}, "B3LYP-D4_harmonic_wavenumbers_cm⁻¹": "76 143 189 223 254 263 296 320 341 376 605 827 1032 1038 3726", "B3LYP-D4_atoms_Å": "Cr 0.000 0.000 0.000; Cl -0.707 -0.560 -2.227; Cl 0.631 1.077 1.936; O 1.286 -0.886 -0.155; O -1.193 -0.814 0.615; O -0.153 1.701 -0.659; H -0.436 1.702 -1.589", "its_clusters_with_outer_waters": [{"hydrogen_bonds_given_to_the_outer_waters": 1, "hydrogen_bonds_taken_from_them": 4, "ωB97M-V_charge_on_them_e": -0.07, "B3LYP-D4_bonds_to_the_centre_Å": {"Cl": [2.37, 2.412], "O": [1.568, 1.575], "OH": [1.771]}, "ωB97M-V_chemical_potential_less_that_with_no_outer_waters_kJ_per_mol": 15.9}], "the_first_cluster's_B3LYP-D4_atoms_Å": "Cr 0.000 0.000 0.000; Cl -0.211 -0.423 -2.365; Cl 0.129 0.760 2.241; O 1.502 -0.473 -0.002; O -1.006 -1.162 0.308; O -0.481 1.653 -0.415; H -1.131 1.830 -1.169; O -3.204 4.500 -0.902; H -3.056 3.724 -1.485; H -4.177 4.581 -0.771; O 2.132 3.277 1.560; H 1.518 4.030 1.391; H 1.547 2.555 1.859; O -0.818 5.896 -1.429; H -1.720 5.550 -1.260; H -0.352 5.757 -0.576; O -1.807 3.465 1.213; H -1.242 2.811 0.742; H -2.350 3.874 0.493; O -0.255 4.008 -3.384; H -0.315 4.693 -2.677; H 0.537 3.455 -3.181; O 1.757 2.173 -2.978; H 2.274 2.190 -2.135; H 1.195 1.381 -2.889; O -3.567 1.294 1.615; H -3.092 0.607 1.122; H -2.987 2.086 1.544; O 0.250 5.266 1.107; H 0.217 5.969 1.774; H -0.537 4.690 1.286; O -3.647 0.552 4.283; H -3.636 0.812 3.331; H -4.587 0.505 4.513; O 3.179 1.981 -0.623; H 2.812 2.522 0.120; H 2.873 1.080 -0.422; O -2.109 2.410 -2.331; H -1.457 2.976 -2.839; H -2.399 1.714 -2.940; O -5.908 4.765 -0.399; H -6.458 4.842 -1.195; H -6.250 3.978 0.055"}], "notes_on_the_results": {"doubts": ["[CrO₃Cl]⁻: CCSD's T1 diagnostic is large, at 0.036, so CCSD(T) is less sure than usual.", "[CrO₂Cl₂(OH)]⁻: Other clusters with outer waters were dropped as DFT relaxed them (in 2 attempts, a ligand came off the centre), so any that lasted may be untypical."]}, "run_times": ["a search by a learned potential (OrbMol-v2, with a cheap continuum), with single points and forces by B3LYP-D4 in C-PCM water in PySCF, 2 runs (8 to 10 atoms): 60 to 109 s each on 8 vCPUs (AMD EPYC).", "relaxation of the likeliest forms by B3LYP-D4 in C-PCM water, in PySCF, 3 runs (3 to 8 atoms): 17 to 117 s each on 4 vCPUs (AMD EPYC).", "a search by a learned potential (OrbMol-v2, with a cheap continuum and a closed-shell stand-in for the centre), with single points and forces by B3LYP-D4 in C-PCM water in PySCF, 2 runs (8 to 10 atoms): 69 to 86 s each on 8 vCPUs (Intel Xeon).", "a search by a learned potential (OrbMol-v2, with a cheap continuum), with single points by B3LYP-D4 in C-PCM water in PySCF (3 atoms): 18 s on 8 vCPUs (AMD EPYC).", "vibrations by B3LYP-D4 in C-PCM water, in PySCF, 3 runs (3 to 7 atoms): 5 to 166 s each on 4 vCPUs (AMD EPYC).", "def2-TZVPD single points in PySCF, in four functionals in SMD water, and in ωB97M-V also in C-PCM and a vacuum, 4 runs (1 to 7 atoms): 9 to 257 s each on 4 vCPUs (AMD EPYC).", "a search for forms with more bound waters by a learned potential (OrbMol-v2, with a cheap continuum), with single points by B3LYP-D4 in C-PCM water in PySCF (8 atoms): 20 s on 8 vCPUs (Intel Xeon).", "a search of outer waters by a learned potential (OrbMol-v2, with a cheap continuum), 5 runs (37 to 43 atoms): 419 to 960 s each on 32 vCPUs (AMD EPYC).", "relaxation with outer waters by B3LYP-D4 in C-PCM water, in PySCF, 7 runs (37 to 43 atoms): 310 to 3,576 s each on 16 vCPUs (AMD EPYC, Intel Xeon).", "a search of outer waters by a learned potential (OrbMol-v2, with a cheap continuum), with a closed-shell stand-in for the centre, 2 runs (41 to 43 atoms): 469 to 1,038 s each on 32 vCPUs (AMD EPYC, Intel Xeon).", "vibrations with outer waters by B3LYP-D4 in C-PCM water, in PySCF, 6 runs (37 to 43 atoms): 642 to 2,081 s each on 32 vCPUs (AMD EPYC, Intel Xeon).", "def2-TZVPD single points in PySCF, in three functionals in SMD water, 2 runs (41 to 43 atoms): 894 to 1,411 s each on 16 vCPUs (AMD EPYC, Intel Xeon).", "single point by B3LYP-D4 in C-PCM water, in PySCF (1 atoms): 11 s on 4 vCPUs (AMD EPYC).", "def2-TZVPD single points in PySCF, in three functionals in SMD water, 3 runs (37 atoms): 535 to 639 s each on 8 vCPUs (AMD EPYC, Intel Xeon).", "relaxation of the likeliest forms by B3LYP-D4 in C-PCM water, in PySCF, 2 runs (10 atoms): 127 to 204 s each on 8 vCPUs (AMD EPYC, Intel Xeon).", "ωB97M-V/def2-QZVPPD single point in SMD water, in PySCF, 4 runs (1 to 7 atoms): 5 to 128 s each on 4 vCPUs (AMD EPYC)."]}